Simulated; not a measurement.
{"material": "amorphous Si₀.₈P₀.₂O₂.₁ on monolayer MoSe₂", "family": "amorphous insulators on monolayer channels", "design": {"channel": "MoSe2", "host": "Si", "guest": "P", "share": 0.2, "nitrogen": 0}, "what": "one periodic stack of amorphous Si₀.₈P₀.₂O₂.₁ and monolayer MoSe₂, with two interfaces", "formula": "Mo12H8O88P8Se24Si32", "method": "A stack is periodic, with one perfect trigonal prismatic sheet of 12 formula units between the two faces of a film of the insulator. The film was melted and quenched alone by the learned potential PET-MAD, with every mass set to 25 u, and four hydrogens on each face, which extra anions balance (two H₂O in an oxide). Restraints kept it within 21 Å, the anions apart, and each hydrogen on an anion near its face. That potential, with D3's dispersion, laid the sheet on the film and set the stack's height. Then r²SCAN+rVV10 relaxed its atoms for up to about eight steps at Γ, and r²SCAN at one other k-point lined up the sheet and the film's middle by the potentials at their atoms. The insulator's edges are medians over 6 cells of the glass alone, which PET-MAD quenched and r²SCAN relaxed. They are from PBE0 with 1/ε∞ of exact exchange, in one snapshot of PET-MAD's zero-point and 300 K vibrations. The sheet is cut from the 2H crystal, as r²SCAN+rVV10 relaxes that. Its edges are the free sheet's in HSE06, each moved as spin–orbit coupling moves r²SCAN's. The code is our DFT code, but for the crystal, the spin–orbit shifts and the glass's ε∞, which are VASP's.", "check_against_measurements": {"summary": "This method failed its check, against 20 barriers for holes by photoemission on MoS₂ and WS₂ of one or more layers. A change of insulator was 1.31 eV off (root mean square), where 0.5 was allowed and predicting no change gives 1.28. The values were 1.0 eV off, and the worst, one each of TiO₂ and ZnO, 2.5 eV. Three changes of channel on silica were 0.95 eV off, against 0.57. Six conduction edges by internal photoemission were from 0.4 eV too low to 1.4 eV too high. These figures are from before hydrogen was tethered to the anions in the melt. The channel's gap, which the barrier for electrons subtracts, is unchecked, as are the density, the permittivity and the bonds.", "properties": {}}, "caveats": ["The barriers rest on the dipoles of the film's faces, which the potential and the assumed amount of hydrogen set, and the standard errors leave that out. The potential feels no long-range field, and nothing keeps a film unpolarised. So a stack's barriers are for the film's middle, between faces whose own can differ by 2 eV. An insulator that is grown on a sheet may meet it quite differently, and its screening of the sheet's gap isn't included.", "A stack has a gap if r²SCAN gives it over 0.3 eV at its one k-point. The others are averaged in, and the mean is unsound if they are the majority.", "By our own rule, a cell is partly crystallised if its cations' strongest Bragg peak is over half a perfect crystal's. Glassy ones have 0.15 to 0.4 of it, and some lie between.", "The hybrid's gaps of these glasses can miss those of real films by about 2 eV either way. Silica's is 9.9 eV against a measured 8.9 (Afanas'ev and Stesmans, 2000).", "The quick quench leaves defects in some films, such as molecules of water, or silicon with under four anions."], "this_stack": {"electron_barrier_ev": 1.759, "hole_barrier_ev": 5.665, "r2scan_gap_at_one_k_point_ev": 2.002}, "mean_of_all_stacks": {"electron_barrier_ev": 2.487, "hole_barrier_ev": 4.941, "percent_with_a_gap": 81.25}, "partly_crystallised": false, "strongest_bragg_peak_of_the_cations": 0.243, "closest_pair_across_without_hydrogen": {"atoms": "Se–O", "angstrom": 2.92}, "hydrogens_on_no_anion": 0, "oxygens_with_two_or_more_hydrogens": 0, "silicons_with_under_four_anions": 0, "quench_ps": 13.8, "structure_from_learned_potential": {"lattice_angstrom": [[11.46, 0.0, 0.0], [-5.73, 9.924, 0.0], [0.0, 0.0, 27.484]], "sites_fractional": [["Mo", 0.1775, 0.6726, 0.05], ["Se", 0.8436, 0.34, 0.99], ["Se", 0.8414, 0.3386, 0.1103], ["Mo", 0.3436, 0.0057, 0.0486], ["Se", 0.0105, 0.6718, 0.9903], ["Se", 0.0097, 0.6735, 0.1099], ["Mo", 0.1762, 0.1727, 0.0496], ["Se", 0.8414, 0.8387, 0.9896], ["Se", 0.8433, 0.8394, 0.1101], ["Mo", 0.3419, 0.505, 0.05], ["Se", 0.0093, 0.1734, 0.9905], ["Se", 0.0095, 0.1717, 0.1105], ["Mo", 0.5089, 0.8391, 0.0496], ["Se", 0.1761, 0.5059, 0.9897], ["Se", 0.1764, 0.5063, 0.1105], ["Mo", 0.5082, 0.3379, 0.0501], ["Se", 0.1755, 0.0058, 0.9889], ["Se", 0.1771, 0.0054, 0.1082], ["Mo", 0.6757, 0.6718, 0.0502], ["Se", 0.3427, 0.3394, 0.9895], ["Se", 0.3417, 0.338, 0.1104], ["Mo", 0.8423, 0.0058, 0.0501], ["Se", 0.5088, 0.6715, 0.9897], ["Se", 0.509, 0.6725, 0.1098], ["Mo", 0.6755, 0.1726, 0.0496], ["Se", 0.3424, 0.8372, 0.9886], ["Se", 0.3431, 0.8407, 0.1096], ["Mo", 0.8417, 0.5051, 0.0503], ["Se", 0.51, 0.1735, 0.9888], ["Se", 0.5081, 0.1709, 0.1097], ["Mo", 0.0089, 0.8393, 0.0494], ["Se", 0.6739, 0.5043, 0.9908], ["Se", 0.6751, 0.5049, 0.1106], ["Mo", 0.0097, 0.3395, 0.0505], ["Se", 0.676, 0.006, 0.9896], ["Se", 0.675, 0.0059, 0.1098], ["O", 0.2549, 0.1847, 0.2891], ["O", 0.2362, 0.6726, 0.8687], ["Si", 0.6886, 0.0549, 0.3417], ["Si", 0.7787, 0.8716, 0.6179], ["Si", 0.9978, 0.1574, 0.5925], ["Si", 0.1533, 0.6675, 0.8231], ["O", 0.3147, 0.6821, 0.4321], ["O", 0.5097, 0.2618, 0.8183], ["O", 0.572, 0.1533, 0.6107], ["Si", 0.6192, 0.9953, 0.4509], ["P", 0.3376, 0.7771, 0.5814], ["P", 0.7665, 0.5861, 0.3168], ["O", 0.4497, 0.1645, 0.693], ["Si", 0.0031, 0.2354, 0.6997], ["O", 0.5976, 0.0998, 0.3126], ["O", 0.4543, 0.5754, 0.4669], ["Si", 0.7351, 0.5428, 0.4238], ["O", 0.1514, 0.2499, 0.8064], ["Si", 0.4071, 0.3103, 0.2966], ["Si", 0.4584, 0.1021, 0.3159], ["O", 0.4788, 0.383, 0.2465], ["O", 0.5684, 0.2542, 0.5238], ["O", 0.4635, 0.641, 0.2847], ["Si", 0.5477, 0.897, 0.6554], ["O", 0.7321, 0.4859, 0.8121], ["O", 0.8109, 0.458, 0.4433], ["O", 0.3081, 0.207, 0.7489], ["O", 0.7021, 0.4149, 0.6012], ["O", 0.9526, 0.4066, 0.3817], ["O", 0.379, 0.809, 0.3003], ["O", 0.7866, 0.2715, 0.5534], ["O", 0.8353, 0.7099, 0.4172], ["O", 0.804, 0.5772, 0.6793], ["O", 0.9116, 0.9899, 0.5898], ["O", 0.8702, 0.2028, 0.7314], ["O", 0.7596, 0.5066, 0.3617], ["Si", 0.5224, 0.48, 0.4632], ["O", 0.8395, 0.8196, 0.6601], ["Si", 0.7907, 0.4474, 0.6512], ["O", 0.6455, 0.6282, 0.3242], ["O", 0.527, 0.4097, 0.7139], ["O", 0.1502, 0.9073, 0.2993], ["O", 0.4006, 0.43, 0.3306], ["O", 0.0982, 0.9992, 0.7874], ["O", 0.1867, 0.5927, 0.7772], ["Si", 0.6565, 0.2757, 0.572], ["O", 0.5695, 0.4753, 0.4076], ["O", 0.7495, 0.5266, 0.2685], ["O", 0.9566, 0.1998, 0.6431], ["O", 0.1599, 0.8035, 0.7975], ["Si", 0.0719, 0.2927, 0.8452], ["O", 0.9939, 0.7979, 0.7266], ["O", 0.1528, 0.6378, 0.687], ["Si", 0.4569, 0.6882, 0.4317], ["O", 0.3416, 0.8577, 0.5372], ["O", 0.4056, 0.49, 0.6111], ["O", 0.2173, 0.5592, 0.278], ["O", 0.1737, 0.7431, 0.3701], ["O", 0.3888, 0.2658, 0.5748], ["P", 0.8331, 0.9757, 0.3174], ["O", 0.1694, 0.4183, 0.8783], ["O", 0.1624, 0.2457, 0.5926], ["O", 0.146, 0.0117, 0.2153], ["O", 0.2218, 0.8409, 0.4576], ["O", 0.4877, 0.004, 0.4663], ["O", 0.4905, 0.7325, 0.6615], ["O", 0.3836, 0.7182, 0.2165], ["Si", 0.4174, 0.2301, 0.5213], ["Si", 0.194, 0.8899, 0.3536], ["Si", 0.494, 0.6524, 0.6115], ["O", 0.8167, 0.5998, 0.8948], ["O", 0.964, 0.3192, 0.8154], ["O", 0.7182, 0.3045, 0.6812], ["O", 0.9844, 0.1552, 0.8772], ["Si", 0.8669, 0.6066, 0.8387], ["Si", 0.0753, 0.6388, 0.6386], ["O", 0.6716, 0.9075, 0.323], ["Si", 0.8516, 0.2215, 0.5126], ["O", 0.0283, 0.7504, 0.6378], ["O", 0.5767, 0.8369, 0.4461], ["O", 0.9116, 0.7528, 0.8156], ["O", 0.3823, 0.0636, 0.2628], ["Si", 0.046, 0.8405, 0.7824], ["O", 0.5658, 0.0201, 0.6895], ["O", 0.9885, 0.5764, 0.835], ["Si", 0.1524, 0.1487, 0.7667], ["O", 0.8741, 0.9282, 0.3653], ["P", 0.6552, 0.3294, 0.8227], ["O", 0.9632, 0.2036, 0.5415], ["P", 0.3577, 0.692, 0.2724], ["O", 0.3197, 0.0712, 0.507], ["P", 0.411, 0.2755, 0.7075], ["P", 0.9337, 0.4401, 0.4312], ["O", 0.6661, 0.0646, 0.3985], ["Si", 0.3428, 0.9496, 0.4903], ["O", 0.4081, 0.6952, 0.571], ["Si", 0.1895, 0.7078, 0.426], ["Si", 0.9218, 0.8171, 0.3756], ["O", 0.6754, 0.5458, 0.4827], ["O", 0.3528, 0.0061, 0.3588], ["O", 0.3153, 0.2679, 0.6644], ["Si", 0.8731, 0.3121, 0.7702], ["O", 0.7117, 0.3156, 0.8743], ["O", 0.1894, 0.6812, 0.5942], ["O", 0.6515, 0.7294, 0.594], ["O", 0.7214, 0.2694, 0.7873], ["O", 0.1171, 0.3955, 0.7067], ["O", 0.4171, 0.8802, 0.6213], ["O", 0.9256, 0.3363, 0.4708], ["O", 0.0637, 0.1433, 0.7192], ["O", 0.4091, 0.3322, 0.483], ["O", 0.4918, 0.2557, 0.327], ["O", 0.4746, 0.6501, 0.3747], ["O", 0.8526, 0.1216, 0.3292], ["O", 0.8903, 0.7308, 0.3239], ["P", 0.4967, 0.5828, 0.3306], ["O", 0.0581, 0.58, 0.4494], ["Si", 0.3175, 0.3227, 0.6104], ["Si", 0.105, 0.522, 0.7292], ["O", 0.6968, 0.9494, 0.6337], ["O", 0.7394, 0.0778, 0.4892], ["Si", 0.5795, 0.163, 0.6702], ["O", 0.0812, 0.901, 0.387], ["O", 0.9443, 0.4908, 0.6322], ["O", 0.8901, 0.9592, 0.2721], ["O", 0.9438, 0.4562, 0.741], ["Si", 0.2288, 0.0404, 0.265], ["Si", 0.9136, 0.7379, 0.6774], ["H", 0.5778, 0.4287, 0.2469], ["H", 0.3886, 0.649, 0.1979], ["H", 0.0517, 0.9826, 0.2209], ["H", 0.1596, 0.5633, 0.303], ["H", 0.72, 0.3848, 0.8968], ["H", 0.1988, 0.5183, 0.8735], ["H", 0.8897, 0.6473, 0.9175], ["H", 0.9157, 0.1553, 0.8971]]}, "structure_after_r2scan": {"lattice_angstrom": [[11.46, 0.0, 0.0], [-5.73, 9.924, 0.0], [0.0, 0.0, 27.484]], "sites_fractional": [["Mo", 0.1485, 0.6886, 0.0511], ["Se", 0.8134, 0.3556, 0.991], ["Se", 0.813, 0.3551, 0.1121], ["Mo", 0.3135, 0.021, 0.0501], ["Se", 0.9813, 0.6883, 0.9916], ["Se", 0.9811, 0.6898, 0.1113], ["Mo", 0.1473, 0.1891, 0.05], ["Se", 0.8115, 0.8543, 0.9904], ["Se", 0.8146, 0.8553, 0.1118], ["Mo", 0.3124, 0.5205, 0.051], ["Se", 0.9786, 0.1894, 0.9915], ["Se", 0.981, 0.1883, 0.1114], ["Mo", 0.4796, 0.8552, 0.0512], ["Se", 0.1468, 0.5217, 0.9903], ["Se", 0.1474, 0.5223, 0.1119], ["Mo", 0.4792, 0.3546, 0.0514], ["Se", 0.1467, 0.0218, 0.9893], ["Se", 0.1468, 0.0222, 0.1091], ["Mo", 0.6468, 0.6882, 0.0518], ["Se", 0.3143, 0.3558, 0.9899], ["Se", 0.312, 0.3536, 0.1115], ["Mo", 0.8125, 0.0208, 0.0514], ["Se", 0.48, 0.688, 0.9909], ["Se", 0.4785, 0.6874, 0.1116], ["Mo", 0.6469, 0.1884, 0.0514], ["Se", 0.3141, 0.854, 0.9898], ["Se", 0.3133, 0.8562, 0.1115], ["Mo", 0.8126, 0.5213, 0.0516], ["Se", 0.4811, 0.1892, 0.9904], ["Se", 0.4787, 0.187, 0.1115], ["Mo", 0.9795, 0.8557, 0.0503], ["Se", 0.6454, 0.5214, 0.9914], ["Se", 0.6459, 0.5207, 0.1122], ["Mo", 0.9803, 0.3565, 0.0516], ["Se", 0.6464, 0.0216, 0.9908], ["Se", 0.6463, 0.0214, 0.1118], ["O", 0.2646, 0.1858, 0.2911], ["O", 0.2387, 0.6576, 0.8685], ["Si", 0.6944, 0.0532, 0.3398], ["Si", 0.7856, 0.8619, 0.6166], ["Si", 0.0065, 0.1474, 0.5904], ["Si", 0.1572, 0.6515, 0.8227], ["O", 0.3225, 0.6825, 0.4315], ["O", 0.5135, 0.2529, 0.8085], ["O", 0.5704, 0.1441, 0.6104], ["Si", 0.627, 0.9885, 0.4499], ["P", 0.3427, 0.7671, 0.5809], ["P", 0.7779, 0.5929, 0.3177], ["O", 0.456, 0.155, 0.6943], ["Si", 0.0098, 0.2222, 0.6984], ["O", 0.6114, 0.1088, 0.3114], ["O", 0.4547, 0.5677, 0.4658], ["Si", 0.7462, 0.5501, 0.4246], ["O", 0.1515, 0.2354, 0.8048], ["Si", 0.4166, 0.313, 0.2962], ["Si", 0.4702, 0.1077, 0.3157], ["O", 0.4831, 0.3846, 0.2455], ["O", 0.5802, 0.2498, 0.5224], ["O", 0.4721, 0.646, 0.2846], ["Si", 0.5548, 0.8884, 0.6547], ["O", 0.7396, 0.4731, 0.8079], ["O", 0.8195, 0.464, 0.4453], ["O", 0.3117, 0.1998, 0.7477], ["O", 0.7122, 0.4059, 0.5992], ["O", 0.9522, 0.3979, 0.3853], ["O", 0.4132, 0.827, 0.3112], ["O", 0.7862, 0.2464, 0.5553], ["O", 0.8469, 0.7174, 0.4186], ["O", 0.8084, 0.567, 0.6773], ["O", 0.9165, 0.9799, 0.5873], ["O", 0.8749, 0.1892, 0.7283], ["O", 0.7752, 0.5165, 0.3631], ["Si", 0.5299, 0.4786, 0.4627], ["O", 0.8479, 0.8112, 0.6586], ["Si", 0.7981, 0.438, 0.6498], ["O", 0.6553, 0.6326, 0.3251], ["O", 0.5293, 0.4018, 0.7111], ["O", 0.1619, 0.9082, 0.299], ["O", 0.4109, 0.4336, 0.3298], ["O", 0.1058, 0.9858, 0.7862], ["O", 0.1927, 0.5771, 0.7769], ["Si", 0.6617, 0.2638, 0.5718], ["O", 0.5808, 0.4781, 0.4073], ["O", 0.7619, 0.5322, 0.2699], ["O", 0.9673, 0.1902, 0.6411], ["O", 0.1644, 0.7878, 0.7964], ["Si", 0.0712, 0.2751, 0.8449], ["O", 0.9922, 0.7816, 0.7279], ["O", 0.1609, 0.625, 0.6868], ["Si", 0.463, 0.6846, 0.4316], ["O", 0.3397, 0.8447, 0.5368], ["O", 0.4096, 0.4811, 0.611], ["O", 0.2341, 0.5879, 0.2858], ["O", 0.1824, 0.7461, 0.369], ["O", 0.4034, 0.2666, 0.5733], ["P", 0.8539, 0.9901, 0.319], ["O", 0.1659, 0.4008, 0.8781], ["O", 0.1713, 0.2332, 0.59], ["O", 0.1615, 0.0179, 0.215], ["O", 0.2334, 0.8441, 0.4559], ["O", 0.5, 0.9983, 0.4703], ["O", 0.4972, 0.7242, 0.6606], ["O", 0.399, 0.7547, 0.2239], ["Si", 0.4298, 0.2273, 0.5202], ["Si", 0.2059, 0.8958, 0.3536], ["Si", 0.4999, 0.6433, 0.6111], ["O", 0.8122, 0.5681, 0.8932], ["O", 0.965, 0.3016, 0.8134], ["O", 0.7241, 0.2947, 0.6793], ["O", 0.9865, 0.1355, 0.8751], ["Si", 0.8706, 0.5888, 0.8381], ["Si", 0.0828, 0.6287, 0.6393], ["O", 0.6912, 0.9146, 0.3181], ["Si", 0.8612, 0.2161, 0.5122], ["O", 0.0373, 0.7414, 0.639], ["O", 0.5854, 0.8301, 0.4477], ["O", 0.9191, 0.7395, 0.8179], ["O", 0.3926, 0.0666, 0.2633], ["Si", 0.0503, 0.8259, 0.7832], ["O", 0.5723, 0.0111, 0.6884], ["O", 0.9918, 0.5586, 0.8322], ["Si", 0.1553, 0.1348, 0.766], ["O", 0.884, 0.9353, 0.3677], ["P", 0.6573, 0.3158, 0.8172], ["O", 0.9737, 0.1963, 0.5394], ["P", 0.3775, 0.7142, 0.2782], ["O", 0.3306, 0.0677, 0.5075], ["P", 0.4153, 0.2655, 0.7069], ["P", 0.9398, 0.442, 0.4338], ["O", 0.6546, 0.0456, 0.3957], ["Si", 0.3523, 0.9452, 0.4912], ["O", 0.4148, 0.6869, 0.5699], ["Si", 0.1988, 0.7098, 0.4248], ["Si", 0.9327, 0.8244, 0.3767], ["O", 0.6824, 0.5513, 0.483], ["O", 0.3639, 0.0137, 0.3592], ["O", 0.3202, 0.2522, 0.6624], ["Si", 0.877, 0.2969, 0.768], ["O", 0.7037, 0.2939, 0.8689], ["O", 0.1957, 0.6701, 0.5944], ["O", 0.6572, 0.7194, 0.593], ["O", 0.7241, 0.2554, 0.7822], ["O", 0.1245, 0.3817, 0.7058], ["O", 0.4242, 0.8716, 0.62], ["O", 0.9342, 0.3465, 0.4762], ["O", 0.0677, 0.1274, 0.7176], ["O", 0.4214, 0.3278, 0.4812], ["O", 0.5049, 0.2622, 0.3263], ["O", 0.4814, 0.6494, 0.3746], ["O", 0.862, 0.1291, 0.3335], ["O", 0.8997, 0.739, 0.3248], ["P", 0.506, 0.5863, 0.3298], ["O", 0.0666, 0.5835, 0.4484], ["Si", 0.3249, 0.3136, 0.6095], ["Si", 0.1116, 0.5076, 0.7288], ["O", 0.7033, 0.9399, 0.6322], ["O", 0.757, 0.0788, 0.4833], ["Si", 0.5841, 0.1538, 0.67], ["O", 0.093, 0.9072, 0.387], ["O", 0.9519, 0.4814, 0.6313], ["O", 0.9255, 0.9842, 0.2762], ["O", 0.95, 0.4418, 0.7388], ["Si", 0.239, 0.0433, 0.2653], ["Si", 0.9191, 0.7275, 0.6773], ["H", 0.5805, 0.4263, 0.2422], ["H", 0.4, 0.695, 0.1988], ["H", 0.0712, 0.0042, 0.2178], ["H", 0.1766, 0.6035, 0.3075], ["H", 0.7204, 0.3646, 0.8922], ["H", 0.1972, 0.5009, 0.8738], ["H", 0.8768, 0.6172, 0.9187], ["H", 0.9414, 0.1386, 0.9042]]}, "definitions": "The barrier for holes is the channel's valence edge less the insulator's, and that for electrons is the insulator's conduction edge less the channel's. By our own rule, the glass's valence edge passes over one filled level for every 20 anions, which in oxides usually puts it 0.2 to 0.7 eV under the highest, and with nitrogen can put it further. Its conduction edge passes over up to as many empty levels that are spread over fewer than ten atoms.", "run_times": ["r²SCAN and HSE06 on the channel in our DFT code, 2 runs (3 to 12 atoms): 10 to 58 s each on 16 vCPUs (AMD EPYC).", "melt, quench and vibrations of the glass with PET-MAD, 6 runs (124 atoms): 1,257 to 6,115 s each on 4 vCPUs (AMD EPYC, Intel Xeon).", "r²SCAN relaxation of the glass in our DFT code, 6 runs (124 atoms): 129 to 330 s each on 16 vCPUs (AMD EPYC, Intel Xeon).", "levels of the glass in our DFT code, once with HSE06 and twice with dielectric-dependent PBE0, 6 runs (124 atoms): 301 to 378 s each on 16 vCPUs (AMD EPYC).", "melt and quench of the film with PET-MAD, 16 runs (136 atoms): 2,021 to 2,510 s each on 4 vCPUs (AMD EPYC).", "relaxation of the sheet on the film with PET-MAD and D3, 16 runs (172 atoms): 573 to 1,009 s each on 4 vCPUs (AMD EPYC).", "r²SCAN+rVV10 relaxation of the stack in our DFT code, 16 runs (172 atoms): 79 to 192 s each on 16 vCPUs (AMD EPYC, Intel Xeon)."]}